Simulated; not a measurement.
{"formula": "Mg5Ir6Si", "space_group": "Immm", "property": "electric field gradients and quadrupole couplings", "method": {"name": "r²SCAN", "program": "our DFT code", "known_error": "These runs use's own PAW data, which differ from the ground state's."}, "notes": ["The gradients are for atoms at rest. Vzz is the tensor's principal value of largest size. A coupling is the size of eQVzz/h, for the isotope's tabulated quadrupole moment Q (Stone, IAEA, INDC(NDS)-0833, 2021). A site's number counts its element's sites in the structure's order.", "Spin–orbit coupling is left out, which can move the gradients at and beside Ir. In our tests it moved some heavy elements' by next to nothing, and Bi's in Bi₂Se₃ by over half."], "caution": "Some of these results are doubtful; see the notes after them.", "values": {"sites": {"Mg1": {"Vzz_1e21_V_per_m2": -0.83, "asymmetry": 0.17, "isotope": "25Mg", "quadrupole_coupling_size_MHz": 4.01, "highest_NQR_line_MHz": 1.2}, "Mg2": {"Vzz_1e21_V_per_m2": 0.4, "asymmetry": 0.23, "isotope": "25Mg", "quadrupole_coupling_size_MHz": 1.93, "highest_NQR_line_MHz": 0.574}, "Mg3": {"Vzz_1e21_V_per_m2": -0.17, "asymmetry": 0.34, "isotope": "25Mg", "quadrupole_coupling_size_MHz": 0.835, "highest_NQR_line_MHz": 0.245}, "Ir1": {"Vzz_1e21_V_per_m2": 4.47, "asymmetry": 0.4, "Vzz_axis": "along b (towards a neighbouring Ir)", "isotope": "191Ir", "quadrupole_coupling_size_MHz": 88.1, "highest_NQR_line_MHz": 45.2}, "Ir2": {"Vzz_1e21_V_per_m2": -1.78, "asymmetry": 0.05, "Vzz_axis": "at 62° to its shortest bond (to Si)", "isotope": "191Ir", "quadrupole_coupling_size_MHz": 35.2, "highest_NQR_line_MHz": 17.6}, "Si": {"Vzz_1e21_V_per_m2": 0.98, "asymmetry": 0.66}}}, "structure": {"cell": {"a": 4.314, "b": 6.161, "c": 12.906}, "sites": [["Mg", "2a", 0, 0, 0], ["Mg", "4i", 0, 0, 0.3238], ["Mg", "4j", 0.5, 0, 0.1645], ["Ir", "4h", 0, 0.2286, 0.5], ["Ir", "8l", 0, 0.2612, 0.1587], ["Si", "2d", 0.5, 0, 0.5]], "relaxed_in": "r²SCAN", "starting_structure": "a guess, made by putting other elements into another crystal's structure, and relaxing or resizing it with learned potentials"}, "ground_state": {"method": "r²SCAN", "program": "our DFT code", "energy_above_hull_meV_per_atom": 31, "magnetic_order": "none"}, "repeats": [{"of": "a calculation of field gradients", "report": ["Electric field gradients at Ir, by VASP in r²SCAN, for the crystal at rest. Vzz is the tensor's principal value of largest size, in 10²¹ V/m², and η its asymmetry. C_Q is the size of eQVzz/h, for ¹⁹¹Ir, which has spin 3/2 and Q = +816 mb. Every atom is held where it was in our DFT code's calculation of the field gradients.", "Ir1: Vzz = −6.59 along a and η = 0.56, so ¹⁹¹Ir has C_Q = 130 MHz and its NQR line at 68.4 MHz. A coarser mesh of k-points changes it by 7%.", "Ir2: Vzz = −3.84 at 16° to its shortest bond (to Si) and η = 0.34, so ¹⁹¹Ir has C_Q = 75.8 MHz and its NQR line at 38.6 MHz.", "Of these sites Ir1 counts, since its gradient is the largest.", "Vzz at other sites: Mg1 −0.88, Mg2 +0.42, Mg3 −0.18, Si +0.99.", "Spin–orbit coupling is left out, which can move the gradients at and beside Ir.", "The number of sites follows from the structure, which the repeat holds, so it isn't checked.", "In our repeats of about 150 crystals, VASP's gradients of over 10²¹ V/m² at Os to Hg differed in size from those of our DFT code by a median 19%, and were the larger four times in five."]}], "notes_on_the_results": {"notes": ["At Ir1, a coarser mesh of k-points changes the gradient by 11%.", "At Ir2, a coarser mesh of k-points changes the gradient by 7%.", "By Löwdin's projections in our DFT code, Ir1's d orbitals hold 8.40 electrons, and dxy + dx²−y² − (dxz + dyz)/2 − dz² is −0.02, with z along the axis of Vzz; Ir2's d orbitals hold 8.51 electrons, and dxy + dx²−y² − (dxz + dyz)/2 − dz² is −0.03, with z along the axis of Vzz. These counts move charge from anions to cations, so they compare only between sites with like neighbours, and to about 0.03 electron. A positive imbalance makes Vzz more positive, but uneven p orbitals, which aren't counted, often outweigh it.", "The gradient at Ir1 and Ir2 is less sure than the known error says.", "At Mg1, Mg2, Mg3 and Si, a coarser mesh of k-points may change the gradient by up to a quarter, or by 0.04 × 10²¹ V/m² where it is small.", "The remaining notes are on the crystal's structure and ground state.", "Spin–orbit coupling takes the ground state's density of states at the Fermi level from 0.39 to 0.51 per eV per atom."]}, "run_times": {"this_property": ["Our DFT code, r²SCAN single point with electric field gradients (12 atoms, 1,125 k-points): 2.6 min on 4 vCPUs (Intel Xeon).", "Our DFT code, r²SCAN single point with electric field gradients on a coarser k-mesh as a check (12 atoms, 540 k-points): 28 s on 4 vCPUs (Intel Xeon).", "Our DFT code, r²SCAN single point (12 atoms, 540 k-points): 12 s on 16 vCPUs (AMD EPYC).", "Together these used 16 vCPU-minutes."]}}